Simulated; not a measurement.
{"formula": "TlUCl4", "space_group": "C2/c", "property": "magnetic ground state among collinear orders", "method": {"name": "r²SCAN+U (U = 1 eV on uranium)", "program": "dft", "known_error": "On oxides and halides of Ce and uranium we have tested it on only two measured magnets, which are too few to give its error."}, "notes": ["The moments are spins alone, and a site's is that within a sphere whose radius is about 0.4 of its atom's shortest bond.", "The values with spin–orbit coupling rest on a further run, with no atom moved and the spins started along c. All the others leave it out. A small change in an actinide's spin doesn't show that the coupling matters little.", "The moments on uranium are the spins alone, without the orbital moment, which opposes the spin and is usually as large or larger. The real moments on uranium, and their order, may be quite different, or they may vanish.", "The ground state's two gaps alone don't show whether spin–orbit coupling has inverted the bands.", "In our tests on UO₂, CeO₂ and CeF₃, the gap in r²SCAN+U was about 1 to 3 eV too narrow (against the measured gaps in Chen and Kaltsoyannis, J. Phys. Chem. C 126, 11426, 2022; Lukens et al., Chemical Science, 2023; and Itoh et al., Journal of Luminescence, 2009)."], "caution": "Some of these results are doubtful; see the notes after them.", "values": {"magnetic_order": "ferromagnetic", "kind_of_order_is_decided_in_this_method": false, "net_moment_μB_per_formula_unit": 3.0, "magnetisation_T": 0.19, "site_moments_μB": {"U": 2.62}, "with_spin_orbit": {"sizes_of_spin_moments_μB": {"U": 2.51}, "net_spin_moment_μB_per_formula_unit": 2.91}, "without_it_on_the_same_k_points": {"sizes_of_spin_moments_μB": {"U": 2.61}, "net_spin_moment_μB_per_formula_unit": 3.0}}, "structure": {"cell": {"a": 9.373, "b": 13.642, "c": 6.87, "beta": 122.33}, "sites": [["Tl", "4e", 0, 0.1387, 0.25], ["U", "4e", 0, 0.5033, 0.25], ["Cl", "8f", 0.0908, 0.3397, 0.5601], ["Cl", "8f", 0.2218, 0.0532, 0.7916]], "relaxed_in": "r²SCAN+U (U = 1 eV on uranium)", "starting_structure": "a calculated one from the Alexandria database"}, "ground_state": {"method": "r²SCAN+U", "program": "dft", "energy_above_hull_meV_per_atom": 99}, "notes_on_the_results": {"notes": ["By their coarse meshes of k-points, the list's energies can be several meV off.", "The magnetic order is undecided, since the lowest states are too close to rank with confidence. One of them has opposed spins and no net moment, and the values are for another.", "This is the lowest state found from ten collinear starts. The list's distances and energies, per U, are from rougher runs with fewer k-points, on the structure relaxed from parallel spins. With the two compared states relaxed and with the full k-points, the best other state lies within 0.1 meV per U of it. The list leaves out further states, from +86 up.", "The electrons with a U may settle in several states, and this is the lowest that a search found in this cell."]}}